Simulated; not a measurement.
{"formula": "BaNiF4", "space_group": "Cmc2_1", "property": "relaxed structure and ground state", "method": {"name": "r²SCAN+U (U = 2.4 eV on Ni)", "program": "dft", "in_general": "The crystal is relaxed with density functional theory in a plane-wave PAW code, using r²SCAN+U, with spin. That is r²SCAN, a meta-GGA functional, with Dudarev's U of 1.4 eV on Ti, 1 eV on V, 1 eV on Cr, 1.7 eV on Mn, 2.5 eV on Fe, 2.3 eV on Co, 2.4 eV on Ni, 2.7 eV on Mo and 3 eV on W. DFT starts from a learned potential's guess (PET-MAD or PET-OMat) where that lies near the starting structure, and from the starting structure too where the guess goes far. A few collinear magnetic orders are tried wherever a moment survives, and the relaxation keeps the starting symmetry unless such an order, or an order of the orbitals, lowers it. All this is at 0 K, for perfectly ordered crystals, without zero-point energy, spin–orbit coupling or long-range dispersion forces. Each U acts on the metal's d orbitals, made orthogonal to its neighbours' orbitals. Shinagawa et al. fitted the values to oxides' enthalpies and cathodes' voltages (2026, arXiv:2611.35542), and we refitted V's and Fe's to measured enthalpies, since theirs act on other orbitals and are too strong on these. With a U the d electrons can settle in several states, so the DFT code searches for the lowest within the cell. Where its orbitals have less symmetry than the crystal, the atoms are free to follow. Bonding puts some charge into orbitals that are formally empty, most often under 0.4 of an electron for each orbital and spin, but up to about 0.75 in those that point at the anions around trivalent or tetravalent Mn or Ni. So a d shell's printed occupations add up to more than its ion's count, by about 0.3 for a divalent ion in an oxide, 1 for a trivalent one, 2 for a tetravalent one, and 2 to 4.5 where it is formally empty.", "caveats": ["The reference energies of O₂, F₂, Cl₂ and each metal with a U, and most values of U, were fitted to measured formation enthalpies, which may have included this crystal's."]}, "structure": {"cell": {"a": 4.171, "b": 14.468, "c": 5.801}, "sites": [["Ba", "4a", 0, 0.1453, 0], ["Ni", "4a", 0, 0.4117, 0.0376], ["F", "4a", 0, 0.0803, 0.542], ["F", "4a", 0, 0.3014, 0.2375], ["F", "4a", 0, 0.3318, 0.7663], ["F", "4a", 0, 0.4739, 0.3517]], "relaxed_in": "r²SCAN+U (U = 2.4 eV on Ni)", "starting_structure": "a measured one from the Crystallography Open Database", "before_relaxation": {"space_group": "Cmc2_1", "cell": {"a": 4.159, "b": 14.492, "c": 5.808}, "sites": [["Ba", "4a", 0, 0.1458, 0], ["Ni", "4a", 0, 0.4122, 0.0363], ["F", "4a", 0, 0.0798, 0.5411], ["F", "4a", 0, 0.302, 0.2384], ["F", "4a", 0, 0.3329, 0.7665], ["F", "4a", 0, 0.4757, 0.3497]]}}, "values": {"volume_Å3_per_atom": 14.59, "density_g_per_cm3": 5.16, "formation_energy_eV_per_atom": -3.273, "band_gap_eV": 5.0, "least_direct_gap_eV": 5.0, "magnetic_order": "antiferromagnetic", "net_spin_moment_μB_per_formula_unit": 0.0, "largest_atomic_spin_moment_μB": 1.73}, "measured": ["Measured at an unlisted temperature: a = 4.159 Å, b = 14.492 Å and c = 5.808 Å (Kim et al., Journal of the American Chemical Society, 2010; COD 4103705). The relaxed volume is the same. In the measured cell, the relaxed fractional coordinates put every atom within 0.03 Å of its measured place."], "notes_on_the_results": {"notes": ["Relaxed BaNiF₄: space group Cmc2_1, 12 atoms in the primitive cell, 14.59 Å³ per atom, 5.16 g/cm³", "Neighbours: Ba has 11 F at 2.62 to 3.28 Å [2 more F at 3.83 Å]. Ni has 6 F at 1.95 to 2.09 Å [NiF₆ octahedron, angles 80 to 97°]. F1 has 2 Ni at 2.09 Å (173° apart) and 3 Ba (1 at 2.82, 1 at 3.27 and 1 at 3.28 Å). F2 has 1 Ni at 1.97 Å and 3 Ba (1 at 2.65 and 2 at 2.70 Å). F3 has 1 Ni at 1.95 Å and 3 Ba (2 at 2.62 and 1 at 3.02 Å). F4 has 2 Ni at 1.98 and 2.03 Å (149° apart) and 2 Ba at 2.84 Å. The shortest Ba–Ni distance is 3.50 Å and Ni–Ni 3.87 Å.", "Formation energy: −3.273 eV per atom, from bcc Ba (space group Im-3m), Ni's fitted energy and F₂'s fitted energy.", "Magnetism: antiferromagnetic, with no net moment. Spins are opposed in all of the Ni–Ni pairs at 3.87 Å and in all at 4.17 Å. The spins form alternating (112) layers, 2.3 Å apart. The pairs that F bridges at over 140° are Ni–F–Ni at 3.87 Å (149°) and 4.17 Å (173°), all opposed. The moments within atomic spheres, whose radii are about 0.4 of each atom's shortest bond and so grow with it, are Ni ±1.73, F2 ±0.03, F3 ±0.03 μB.", "This is the lowest state found from nine collinear starts. On the structure relaxed from parallel spins, rougher runs with fewer k-points give the states these energies in meV per Ni, by the share of Ni–Ni pairs that are opposed: this order (all at 3.87 Å, all at 4.17 Å and half at 5.89 Å), −30; half at 3.87 Å, all at 4.17 Å and half at 5.89 Å, −25; none at 3.87 Å, all at 4.17 Å and half at 5.89 Å, −19.4; all at 3.87 Å, none at 4.17 Å and none at 5.89 Å, −11.0; parallel, 0. With the full k-points, and relaxed only where that promised a gain, this state lies 30 meV per Ni below parallel spins. This order promised next to none, so its structure is the one to which the parallel start relaxed. The list leaves out further states, from −11.0 up.", "Occupations of the d shells' natural orbitals, out of 1 for each spin, with U = 2.4 eV on Ni: Ni, majority 1.00 × 5 and minority 1.00 × 3, 0.11, 0.10.", "Band gap (r²SCAN+U): 5.00 eV, direct. That is in the zone of the magnetic cell, which is twice as large as the crystal's primitive cell and folds its bands."]}, "run_times": {"this_calculation": ["r²SCAN+U single point, 12 runs: from 9 s (12 atoms, 36 k-points, spin-polarised, light settings) to 49 s (12 atoms, 216 k-points, spin-polarised) on 4 vCPUs, summing to 4.1 min.", "r²SCAN+U single point, 2 runs (24 atoms, spin-polarised): 9 s (18 k-points, light settings) and 33 s (120 k-points) on 16 vCPUs (Intel Xeon).", "r²SCAN+U relaxation (12 atoms, 48 k-points, spin-polarised, 6 steps): 30 s on 4 vCPUs (AMD EPYC).", "r²SCAN+U single point with band energies, 2 runs (24 atoms, 120 k-points, spin-polarised): 49 s (bands at 28 k-points) and 91 s (bands at 84 k-points) on 16 vCPUs (Intel Xeon).", "Together these used 67 vCPU-minutes."]}}